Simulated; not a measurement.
{"formula": "Sr3Rh2Sb3", "space_group": "Cmcm", "property": "plasma frequency and Fermi velocity", "method": {"name": "r²SCAN+rVV10", "program": "The DFT code and BoltzTraP2 26.3.1", "known_error": "In our tests on 28 metals, its plasma frequencies missed the measured ones by 13% in the median and were mostly too high, most of all in the magnets Fe and FeSn, at 1.7 and 2.6 times the measured."}, "notes": ["BoltzTraP2 interpolated the bands from 620 irreducible k-points. The sums over the Fermi surface are at 300 K, without spin–orbit coupling. The plasma frequency is Drude's, unscreened. All electrons are taken to have one mean free path λ, which isn't calculated. Correlations that make electrons heavier are left out."], "structure": {"cell": {"a": 4.63, "b": 11.631, "c": 15.623}, "sites": [["Sr", "4c", 0, 0.1382, 0.25], ["Sr", "8f", 0, 0.4241, 0.1091], ["Rh", "8f", 0, 0.2886, 0.5987], ["Sb", "4c", 0, 0.8351, 0.25], ["Sb", "8f", 0, 0.1423, 0.0369]], "relaxed_in": "r²SCAN+rVV10", "starting_structure": "a calculated one from the Alexandria database"}, "values": {"plasma_frequency_eV": 2.85, "rms_fermi_velocity_1e5_m_per_s": 3.74, "resistivity_times_mean_free_path_1e-16_ohm_m2": 25.2, "lowest_plasma_frequency_eV": 2.02, "highest_plasma_frequency_eV": 3.93, "resistivity_times_mean_free_path_along_best_axis_1e-16_ohm_m2": 15.0, "resistivity_times_mean_free_path_along_worst_axis_1e-16_ohm_m2": 40.5}, "ground_state": {"method": "r²SCAN+rVV10", "program": "dft", "energy_above_hull_meV_per_atom": 50, "magnetic_order": "none"}, "notes_on_the_results": {"notes": ["The plasma frequency is 3.93 eV along a, 2.21 along c and 2.02 along b, with a root mean square of 2.85. On their own k-mesh, these sums have 0.59 states per eV and atom at the Fermi level.", "The resistivity times λ is 15.0 × 10⁻¹⁶ Ω m² along a, 35.9 along c and 40.5 along b, with a harmonic mean of 25.2."]}, "run_times": {"this_property": ["r²SCAN+rVV10 single point with band energies, 7 runs (16 atoms, 120 k-points): from 20 s (bands at 42 k-points) to 67 s (bands at 320 k-points) on 16 vCPUs, summing to 5.3 min.", "BoltzTraP2, band interpolation and Boltzmann transport, 4 runs (16 atoms, 9 bands): from 2 s (42 irreducible k-points) to 4 s (620 irreducible k-points) on 4 vCPUs (Intel Xeon), summing to 11 s.", "Together these used 86 vCPU-minutes."]}}